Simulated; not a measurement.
{"formula": "KCmS2", "space_group": "R-3m", "property": "a calculation that gave no result", "of": {"calculation": "magnetocrystalline anisotropy", "settings": {"functional": "r2SCAN", "self-consistent": true}}, "method": {"name": "magnetocrystalline anisotropy, for the crystal as relaxed in r²SCAN+rVV10", "program": "dft"}, "notes": ["The remaining notes are on the crystal's structure and ground state.", "Nearly all the compounds of Cm from which the hull is built are copies of like elements' compounds, so a missing competing phase is likelier than usual.", "A non-collinear magnetic order, of which none was calculated, may be lower.", "The gap in r²SCAN+rVV10 is typically 20 to 30% too narrow, by our tests.", "With spin–orbit coupling a gap in r²SCAN+rVV10 is usually too narrow, so it needn't be nearer the real one than the gap without.", "r²SCAN+rVV10 can choose the wrong magnetic order, or give one to a crystal that really has none."], "structure": {"cell": {"a": 4.11, "c": 21.824}, "sites": [["K", "3a", 0, 0, 0], ["Cm", "3b", 0, 0, 0.5], ["S", "6c", 0, 0, 0.236]], "relaxed_in": "r²SCAN+rVV10", "starting_structure": "a calculated one, made by putting other elements into a structure from the Materials Project or the Crystallography Open Database, with its cell estimated from like compounds, by learned potentials and a fit to DFT's volumes"}, "ground_state": {"method": "r²SCAN+rVV10", "program": "dft", "energy_above_hull_meV_per_atom": 0, "magnetic_order": "antiferromagnetic"}, "notes_on_the_results": {"notes": ["The anisotropy is not settled, since second variation fails for a 5f shell, and self-consistent runs alone aren't made for an order of so low a symmetry. The finest k-mesh has 50 points, with 122 empty bands and a smearing of 0.05 eV."]}, "run_times": {"this_calculation": ["r²SCAN single point with force-theorem magnetic anisotropy (8 atoms, 50 k-points, spin-polarised): 55 s on 4 vCPUs (Intel Xeon).", "pymatgen, Ewald sums of magnetic dipoles: 1 s on 4 vCPUs (Intel Xeon).", "Together these used 3.7 vCPU-minutes."]}}